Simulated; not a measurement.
{"formula": "Sr3MgSb2O9", "space_group": "P-3m1", "property": "lattice thermal conductivity", "of": {"temperature_K": 300}, "method": {"name": "harmonic phonons by finite displacements in r²SCAN", "program": "Our DFT code for the forces and phonopy 4.13 for the interpolation, with our own scripts for the force constants and sums", "known_error": "In our tests of r²SCAN, 11 of 136 crystals with a measured structure had an imaginary mode, and in 7 crystals whose lowest mode was at 20i to 73i cm⁻¹, VASP's lay within 9 cm⁻¹ of it."}, "notes": ["The values leave out spin–orbit coupling.", "The remaining notes are on the crystal's structure and ground state.", "The gap in r²SCAN is typically 20 to 30% too narrow, by our tests."], "caution": "Some of these results are doubtful; see the notes after them.", "structure": {"cell": {"a": 5.638, "c": 6.935}, "sites": [["Sr", "1a", 0, 0, 0], ["Sr", "2d", "1/3", "2/3", 0.3481], ["Mg", "1b", 0, 0, 0.5], ["Sb", "2d", "1/3", "2/3", 0.8264], ["O", "3e", 0.5, 0, 0], ["O", "6i", 0.1687, 0.8313, 0.674]], "relaxed_in": "r²SCAN", "starting_structure": "a calculated one from the Alexandria database"}, "values": {"conductivity_W_per_m_K": null}, "ground_state": {"method": "r²SCAN", "program": "our DFT code", "energy_above_hull_meV_per_atom": 0, "magnetic_order": "none"}, "notes_on_the_results": {"notes": ["No conductivity was calculated, since the Boltzmann equation needs every phonon to be real.", "There are imaginary modes at 4 of the 4 wavevectors that were calculated. The lowest calculated mode is 137i cm⁻¹ at A. It has 100% of its kinetic energy on O. O moves furthest. So the crystal would distort at 0 K, unless zero-point motion prevents it. Heat can make such a structure stable, which harmonic phonons can't show."]}, "run_times": {"this_property": ["Our DFT code, r²SCAN single point (15 atoms, 144 k-points): 15 s on 4 vCPUs (AMD EPYC).", "Our DFT code, r²SCAN single point, 52 runs: from 10 s (15 atoms, 144 k-points) to 25 s (30 atoms, 72 k-points) on 16 vCPUs (AMD EPYC), summing to 16 min.", "Our DFT code, r²SCAN DFPT permittivity and Born charges with their ground state (15 atoms, 100 k-points, further k-points of its own for the field's response): 16 s on 16 vCPUs (AMD EPYC).", "phonopy, phonon spectrum and thermal properties from given force constants (15 atoms): 5 s on 4 vCPUs (AMD EPYC).", "phonopy, phonon density of states from given force constants (15 atoms): 3 s on 4 vCPUs (AMD EPYC).", "Together these used 4.4 vCPU-hours."]}}